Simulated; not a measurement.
{"formula": "ZnCoF4", "space_group": "P2_1/c", "property": "phonon spectrum", "method": {"name": "harmonic phonons by finite displacements in r²SCAN+U", "program": "The DFT code for the forces and phonopy 4.13 for the interpolation, with our own scripts for the force constants and sums", "known_error": "In our tests of r²SCAN on magnetic insulators, mostly with a U, the highest optical frequency at Γ, without any longitudinal shift, was typically 1% from the measured one and at worst 35% (17 crystals), and the entropy, which lacks the spins' part, up to 22% too low (4)."}, "notes": ["The force constants are from frozen waves at 8 distinct wavevectors, on a superlattice that is at least 9 Å across.", "The LO–TO splitting is from Born charges and ε∞ found by perturbation theory with PBEsol+U, on the crystal as relaxed in PBEsol+U, with a U of 3.32 eV on Co, so the longitudinal modes and the highest frequency are less sure than the rest.", "On a superlattice under 10 Å across the displacements may be off by 5% or more, since it has few of the long waves on which they rest.", "The sums over the modes are given whether or not the crystal survives to each temperature, and leave out anharmonicity, thermal expansion and the spins' part.", "An instability between the calculated wavevectors could be missed, as could a weak one to a uniform strain.", "The Debye temperature is that of a Debye spectrum with the same mean frequency, and can lie far from the usual one, which rests on the sound waves.", "The dispersion's lines are in the reciprocal axes of the conventional cell, and run from Γ up to the wave that doubles the primitive cell. A point with * is interpolated, which is least sure for the lowest branches, and can make a real mode imaginary. At ζ = 0 the longitudinal modes have their shift for that direction. On a superlattice under 10 Å across, a low mode with * can be off by half or more, as one was in our test of HfVGe.", "Wavevectors q are in the reciprocal axes of the conventional cell.", "The remaining notes are on the crystal's structure and ground state.", "In our tests on five chlorides and bromides, the gap in r²SCAN with a U was up to 1.5 eV too narrow. We have tested no fluoride, whose gap may be several eV too narrow.", "r²SCAN+U can choose the wrong magnetic order, or give one to a crystal that really has none."], "structure": {"cell": {"a": 5.661, "b": 4.698, "c": 5.655, "beta": 112.05}, "sites": [["Zn", "2a", 0, 0, 0], ["Co", "2d", 0.5, 0, 0.5], ["F", "4e", 0.1506, 0.197, 0.345], ["F", "4e", 0.3464, 0.6944, 0.6485]], "relaxed_in": "r²SCAN+U (U = 2.3 eV on Co)", "starting_structure": "a calculated one from the Alexandria database"}, "values": {"has_imaginary_modes": false, "highest_frequency_cm-1": 523, "optical_frequencies_at_gamma_cm-1": [58, 112, 113, 136, 150, 151, 165, 166, 170, 171, 175, 178, 240, 257, 258, 258, 259, 283, 288, 291, 295, 332, 354, 360, 365, 375, 398, 398, 428, 428, 459, 460, 518], "frequencies_at_zone_boundary_cm-1": {"q = (1/2, 1/2, 1/2)": [66, 66, 104, 104, 113, 113, 147, 147, 151, 151, 168, 168, 169, 169, 179, 179, 259, 259, 287, 287, 288, 288, 306, 306, 346, 346, 363, 363, 398, 398, 427, 427, 459, 459, 485, 485], "q = (1/2, 0, 0)": [77, 85, 92, 101, 115, 116, 151, 157, 172, 173, 178, 180, 190, 193, 205, 208, 228, 233, 235, 258, 291, 305, 306, 311, 332, 335, 340, 349, 398, 405, 427, 428, 464, 485, 494, 503], "q = (0, 0, 1/2)": [81, 81, 97, 97, 116, 116, 154, 154, 175, 175, 183, 183, 183, 183, 217, 217, 220, 220, 248, 248, 296, 296, 309, 309, 335, 335, 345, 345, 400, 400, 428, 428, 475, 475, 499, 499], "q = (0, 1/2, 0)": [84, 84, 94, 94, 111, 111, 154, 154, 165, 165, 179, 179, 187, 187, 188, 188, 255, 255, 256, 256, 267, 267, 330, 330, 353, 353, 356, 356, 369, 369, 379, 379, 479, 479, 520, 520], "q = (1/2, 0, 1/2)": [94, 94, 111, 111, 122, 122, 161, 161, 168, 168, 171, 171, 180, 180, 189, 189, 255, 255, 259, 259, 272, 272, 340, 340, 349, 349, 368, 368, 371, 371, 383, 383, 470, 470, 520, 520], "q = (0, 1/2, 1/2)": [96, 96, 110, 110, 127, 127, 130, 130, 154, 154, 171, 171, 190, 190, 204, 204, 237, 237, 261, 261, 308, 308, 315, 315, 329, 329, 340, 340, 397, 397, 408, 408, 485, 485, 490, 490], "q = (1/2, 1/2, 0)": [101, 101, 105, 105, 128, 128, 129, 129, 154, 154, 172, 172, 191, 191, 203, 203, 242, 242, 255, 255, 306, 306, 316, 316, 335, 335, 336, 336, 401, 401, 404, 404, 486, 486, 489, 489]}, "dispersion_cm-1": {"(ζ, 0, 0)": {"ζ = 0": [0, 0, 0, 58, 112, 113, 136, 150, 151, 165, 166, 170, 171, 179, 188, 240, 257, 258, 258, 261, 283, 288, 294, 295, 354, 354, 365, 375, 381, 398, 428, 428, 458, 460, 496, 518], "ζ = 1/4*": [43, 52, 81, 99, 106, 121, 139, 141, 159, 162, 165, 175, 180, 187, 198, 227, 247, 254, 261, 273, 274, 274, 295, 308, 343, 345, 348, 370, 395, 401, 416, 443, 452, 476, 492, 514], "ζ = 1/2": [77, 85, 92, 101, 115, 116, 151, 157, 172, 173, 178, 180, 190, 193, 205, 208, 228, 233, 235, 258, 291, 305, 306, 311, 332, 335, 340, 349, 398, 405, 427, 428, 464, 485, 494, 503]}, "(0, ζ, 0)": {"ζ = 0": [0, 0, 0, 58, 112, 113, 137, 150, 155, 165, 166, 170, 171, 175, 220, 240, 258, 258, 259, 263, 283, 288, 291, 295, 332, 354, 360, 365, 375, 398, 428, 428, 457, 459, 514, 518], "ζ = 1/4*": [50, 72, 84, 90, 99, 101, 127, 156, 159, 167, 169, 174, 179, 179, 213, 214, 255, 260, 261, 265, 270, 272, 310, 313, 341, 353, 357, 369, 370, 389, 398, 400, 472, 473, 516, 520], "ζ = 1/2": [84, 84, 94, 94, 111, 111, 154, 154, 165, 165, 179, 179, 187, 187, 188, 188, 255, 255, 256, 256, 267, 267, 330, 330, 353, 353, 356, 356, 369, 369, 379, 379, 479, 479, 520, 520]}, "(0, 0, ζ)": {"ζ = 0": [0, 0, 0, 58, 113, 113, 136, 151, 151, 165, 166, 170, 171, 179, 187, 240, 257, 258, 258, 259, 283, 288, 294, 295, 352, 354, 365, 375, 383, 398, 428, 428, 457, 460, 496, 518], "ζ = 1/4*": [43, 52, 81, 99, 107, 122, 140, 141, 157, 161, 165, 173, 185, 185, 200, 228, 246, 251, 265, 270, 274, 274, 296, 306, 341, 346, 350, 371, 395, 400, 417, 443, 455, 474, 492, 514], "ζ = 1/2": [81, 81, 97, 97, 116, 116, 154, 154, 175, 175, 183, 183, 183, 183, 217, 217, 220, 220, 248, 248, 296, 296, 309, 309, 335, 335, 345, 345, 400, 400, 428, 428, 475, 475, 499, 499]}}, "density_of_states": {"bin_width_cm-1": 40, "percent_of_modes": [0, 3, 11, 12, 14, 6, 10, 8, 11, 8, 5, 4, 7, 0]}, "mean_frequency_cm-1": 263, "mean_frequency_by_element_cm-1": {"Zn": 191, "Co": 221, "F": 292}, "debye_temperature_of_the_mean_frequency_K": 505, "widest_gap_cm-1": 0, "zero_point_energy_meV_per_atom": 49.0, "vibrational_free_energy_meV_per_atom": {"50 K": 49, "100 K": 47, "200 K": 35, "298 K": 14, "600 K": -89, "1000 K": -283}, "vibrational_entropy_J_per_K_mol_atoms": {"50 K": 1.5, "100 K": 6.1, "200 K": 16.2, "298 K": 24.2, "600 K": 40.2, "1000 K": 52.6}, "isochoric_heat_capacity_J_per_K_mol_atoms": {"50 K": 3.7, "100 K": 10.4, "200 K": 18.3, "298 K": 21.4, "600 K": 24.0, "1000 K": 24.6}, "isochoric_specific_heat_at_298_K_J_per_g_K": 0.642, "mean_on_site_force_constant_N_per_m": {"Zn": 175, "Co": 209, "F": 113}, "rms_displacement_along_one_axis_at_298_K_Å": {"Zn": 0.085, "Co": 0.081, "F": 0.107}, "rms_displacement_along_one_axis_at_0_K_Å": {"Zn": 0.042, "Co": 0.041, "F": 0.063}, "rms_displacement_by_axis_at_298_K_Å": {"Zn": {"a": 0.085, "b": 0.09, "c": 0.085}, "Co": {"a": 0.082, "b": 0.085, "c": 0.082}, "F": {"a": 0.108, "b": 0.114, "c": 0.107}}}, "ground_state": {"method": "r²SCAN+U", "program": "dft", "energy_above_hull_meV_per_atom": 0, "magnetic_order": "antiferromagnetic"}, "notes_on_the_results": {"notes": ["The optical frequencies at Γ are without the shift of the longitudinal modes, which takes none above the highest.", "The zone's boundary is listed only where a wave doubles the cell. The softest mode there has 46% of its kinetic energy on Zn, 33% on Co and 21% on F. Zn moves furthest.", "The spectrum has no gap wider than 6 cm⁻¹.", "The forces are those of its calculated antiferromagnetic order at 0 K."]}, "run_times": {"this_property": ["r²SCAN+U single point (24 atoms, 32 k-points, spin-polarised): 41 s on 4 vCPUs (AMD EPYC).", "r²SCAN+U single point, 90 runs (spin-polarised): from 13 s (24 atoms, 32 k-points) to 58 s (48 atoms, 16 k-points) on 16 vCPUs (AMD EPYC), summing to 48 min.", "PBEsol+U single point, 4 runs (24 atoms, spin-polarised): from 10 s (24 k-points, light settings) to 21 s (36 k-points) on 4 vCPUs (AMD EPYC), summing to 61 s.", "PBEsol+U single point (24 atoms, 144 k-points, spin-polarised): 14 s on 16 vCPUs (AMD EPYC).", "PBEsol+U search for the lowest filling of the orbitals, 2 runs (24 atoms, 8 k-points, spin-polarised, light settings): 9 to 46 s each on 4 vCPUs (AMD EPYC).", "PBEsol+U relaxation (24 atoms, 36 k-points, spin-polarised, 5 steps): 15 s on 16 vCPUs (AMD EPYC).", "PBEsol+U single point with band energies, 2 runs (24 atoms, 144 k-points, spin-polarised): 14 s (bands at 11 k-points) and 22 s (bands at 64 k-points) on 16 vCPUs (AMD EPYC).", "PBEsol+U DFPT permittivity and Born charges with their ground state (24 atoms, 36 k-points, further k-points of its own for the field's response, spin-polarised): 83 s on 16 vCPUs (AMD EPYC).", "phonopy, phonon spectrum and thermal properties from given force constants (12 atoms): 5 s on 4 vCPUs (AMD EPYC).", "phonopy, phonon density of states from given force constants (12 atoms): 4 s on 4 vCPUs (AMD EPYC).", "phonopy, phonon dispersion from given force constants (12 atoms): 2 s on 4 vCPUs (AMD EPYC).", "Together these used 14 vCPU-hours."]}}